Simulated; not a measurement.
{"formula": "HoBi", "space_group": "Fm-3m", "property": "relaxed structure and formation energy", "method": {"name": "r²SCAN+rVV10", "program": "our DFT code", "known_error": "On compounds with a large volume per atom in our tests, it missed measured formation enthalpies by 0.06 eV per atom and volumes by 1.7% on average. Its competing phases and elements may have used one too. Put on one zero, their energies agreed within 0.13 meV per atom in nine of ten, but about one magnetic run in fifty ended in another state."}, "notes": ["A learned potential took the relaxation's first steps, and DFT finished it. No distortion of lower symmetry was looked for, except any that an order of spins or orbitals brings, so the crystal may be unstable against one.", "The values with spin–orbit coupling rest on a further run, with no atom moved. All the others leave it out. In our tests on four compounds of Pb, formation energies lay 0.12 eV per atom below measured enthalpies on average without the coupling, and 0.03 below with it. The coupling's change in the states at the Fermi level is from a coarse mesh of k-points, which in our tests left it up to 0.06 per eV per atom off.", "The hull is built from a list of measured and predicted phases of these elements, in the same method. Most of those were relaxed by a learned potential and then loosely by DFT, which in a few left the potential's cell as it was.", "The states at the Fermi level are averaged over about 0.1 eV.", "Ho is calculated as trivalent, with its 4f electrons held in the core, so their moment and levels are left out. Its PAW file is pslibrary's, regenerated with an added f projector that was set by agreement with VASP.", "Its values with spin–orbit coupling are our DFT code's without it, plus the changes that VASP finds in r²SCAN, since our DFT code can't add it with our PAW files that hold 4f electrons in the core."], "values": {"formation_energy_eV_per_atom": -1.091, "energy_above_hull_meV_per_atom": 0, "band_gap_eV": 0.0, "states_at_fermi_level_per_eV_per_atom": 0.12, "unenhanced_sommerfeld_coefficient_mJ_per_K2_per_mol_of_atoms": 0.28, "density_g_per_cm3": 10.22, "volume_Å3_per_atom": 30.37, "magnetic_order_without_4f_moments": "none", "formation_energy_with_spin_orbit_eV_per_atom": -1.07, "band_gap_with_spin_orbit_eV": 0.0, "states_at_fermi_level_with_spin_orbit_per_eV_per_atom": 0.15, "dimensions_of_bonding": 3, "is_polar": false, "nearest_neighbours_Å": {"Ho–Bi": 3.12}, "neighbours": {"Ho": "6 Bi at 3.12 Å [octahedron]", "Bi": "6 Ho at 3.12 Å [octahedron]"}, "lowest_mixture_of_other_formulas": [{"formula": "Ho4Bi3", "space_group": "I-43d", "share_of_atoms": 0.7, "formation_energy_eV_per_atom": -0.898, "structure_is_by_analogy": true}, {"formula": "HoBi2", "space_group": "Pnma", "share_of_atoms": 0.3, "formation_energy_eV_per_atom": -0.65, "structure_is_from": "Alexandria"}], "energy_above_that_mixture_meV_per_atom": -267}, "measured": ["Measured at an unlisted temperature: a = 6.228 Å (Wyckoff, Crystal Structures, volume 1, 1963; COD 9008643). The relaxed volume is 0.6% larger.", "The measured enthalpy of formation is −1.161 ± 0.041 eV per atom, at 298 K, by direct synthesis calorimetry, taken here to be of the form with space group Fm-3m (Parodi et al., Intermetallics, 2003).", "The measured magnetic order is antiferromagnetic, of type II, with k = (1/2, 1/2, 1/2), at 1.6 K, by neutron diffraction, on a single crystal (Gaudet et al., arXiv:2301.05141, 2023). The calculation holds the 4f electrons of Ho in the core, and so leaves out their moments.", "The measured ordered moment of its Ho atoms is 10.3 ± 0.6 μB, at a low temperature, by neutron diffraction, on a single crystal (Gaudet et al., arXiv:2301.05141, 2023). The calculation holds the 4f electrons of Ho in the core, and so leaves out their moments.", "The measured Néel temperature is 5.72 K, on a single crystal (Gaudet et al., arXiv:2301.05141, 2023). The calculation holds the 4f electrons of Ho in the core, and so leaves out their moments.", "The measured resistivity is 25.6 μΩ cm, at 300 K, by a four-probe method, on a single crystal (Nowakowska et al., Scientific Reports, 2023).", "A measured enthalpy of formation is usually for about 298 K, and from the elements in their standard states. It includes zero-point motion and the heat that the compound and its elements take up from 0 K, which a calculated formation energy leaves out.", "A real order can be non-collinear, or repeat over a longer distance than any of the few arrangements that are calculated.", "An ordered moment that is measured by neutrons includes the orbital part, and in an antiferromagnet is lowered by zero-point fluctuations of the spins, while a calculated one is the spin within a sphere.", "Measured: band gap 0 eV (metallic, no gap).", "Measured: formation enthalpy -220.6 kJ/mol (powder, 298 K, Knudsen effusion mass spectrometry).", "Measured: formation enthalpy -224 kJ/mol (powder, 298 K, high-temperature direct synthesis calorimetry).", "Measured: volume 30.20 Å³/atom (diffraction)."], "structure": {"cell": {"a": 6.24}, "sites": [["Ho", "4a", 0, 0, 0], ["Bi", "4b", 0.5, 0.5, 0.5]], "relaxed_in": "r²SCAN+rVV10", "before_relaxation": {"source": "a measured one from the Crystallography Open Database", "space_group": "Fm-3m", "cell": {"a": 6.228}, "sites": [["Ho", "4a", 0, 0, 0], ["Bi", "4b", 0.5, 0.5, 0.5]]}}, "notes_on_the_results": {"notes": ["The formation energy is relative to hcp Ho (with weak ferromagnetic 5d moments in r²SCAN+rVV10; another order or stacking of that metal may lie slightly lower) and rhombohedral Bi.", "Learned potentials relaxed some other structures of this formula and put them higher, and DFT didn't calculate them. The nearest is in space group Pm-3m, and is estimated to lie about 365 meV per atom higher.", "The relaxed crystal is itself among the listed phases, one from the Materials Project, and the Materials Project or the COD lists a sample in its space group.", "Formation energies here have false steps from one lanthanide to the next. The energy above the hull mostly cancels these steps. These calculations overstate the lanthanides' contraction. In our r²SCAN tests against measured cells, insulators' volumes were typically 2% too large with Pr or Nd and 1 to 2% too small with Dy to Tm, against 0.5% too large with Y, La or Lu.", "No lower state came from starting with parallel spins.", "Its electrons could fill whole bands, but these overlap the next by at least 1.08 eV.", "In r²SCAN+rVV10 the crystal came out without moments, but a metal with much Ho can have a lower state with weak 5d moments, as the element has. Its formation energy, and any height above the hull, would then be slightly too high."]}, "run_times": {"relaxation_and_ground_state": ["Our DFT code, r²SCAN+rVV10 single point, 4 runs (2 atoms): from 4 s (5×5×5 k-mesh, spin-polarised) to 6 s (1,024 k-points, spin-polarised, light settings) on 4 vCPUs (AMD EPYC), summing to 19 s.", "Our DFT code, r²SCAN+rVV10 relaxation, 2 runs (2 atoms): 7 s (11×11×11 k-mesh, 4 steps) and 7 s (15×15×15 k-mesh, 2 steps) on 4 vCPUs (AMD EPYC).", "Our DFT code, r²SCAN+rVV10 single point with band energies (2 atoms, 9×9×9 k-mesh, bands at 132 k-points): 5 s on 4 vCPUs (AMD EPYC)."]}}